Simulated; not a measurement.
{"step": "HCHO* → HCO* + H*", "face": "Co(0001)", "about": "Part of a network of reactions for the thermal atomic layer deposition of Co on itself. The slab was cut from the crystal at rev-vdW-DF2's lattice (a = 2.478, c = 4.003 Å), and is 6.0 Å thick, with its lowest 50% of atoms held. It's a magnet in rev-vdW-DF2, with up to 1.7 μB on an atom, and the learned potentials that proposed its structures take no spin. In rev-vdW-DF2's tests of this slab with Cl, CO and an adatom, a finer k-mesh than the energies' moved an energy of adsorption by up to 0.02 eV (1.2%), a wider cell (where the site was the same) by 0.01 eV (0.7%), and more held layers by 0.02 eV (0.9%), where the percentages are of those energies' mean size. r²SCAN+rVV10 makes the clean slab a stronger magnet than rev-vdW-DF2 does (1.80 μB an atom against 1.67), and can stand apart on it: counted from CH₄ and H₂, it puts a C atom 0.67 eV higher, against at most 0.13 on the pure metals without spin.", "method": "Plane-wave PAW DFT in our DFT code. rev-vdW-DF2 made the structures and vibrations, from starts that learned potentials proposed, and r²SCAN+rVV10, optB88-vdW and RPBE are single points on those structures. optB88-vdW is close kin to rev-vdW-DF2, so their agreement shows little, and RPBE has no dispersion, so it binds large fragments too weakly. A star marks what is adsorbed. Each fragment is alone in its cell on a clean face, where a film that grows is crowded and rough. Energies are electronic, with no zero-point energy unless they say so. The slab is Co64, with its lowest 32 atoms held, in a cell of 0.85 nm² by 22.5 Å, with a dipole correction. Its k-mesh is 2×2 shifted for structures and 3×3 shifted for energies, which are extrapolated from a Gaussian smearing of 0.2 eV. Each energy had a search for lower electronic states. rev-vdW-DF2's also tested for a magnet, and the other methods have spin only where it found one. Wavenumbers are with the slab held still, so by the reduced mass the stretch of a bond to one of its atoms is too low, by up to about half where that atom is much the lighter. Reactants and products are each at their lowest found, and apart, from runs that aren't among those timed here. Free molecules and solids were relaxed in rev-vdW-DF2 too, in cells and meshes of their own, and each method has one cutoff for them and the slab. Atoms count as bonded within 1.22 times the sum of their covalent radii plus 0.1 Å, and hollows of different stacking aren't told apart.", "search": "The learned potential PET-MAD began 18 scans and 40 guesses with the bonds half made, and refined the lowest, which it also tried at 24 other places. Another learned potential climbed from 32 copies of the lowest tops. DFT tried 3 of the lowest paths, and a lower one may exist. Moves between sites and conformers are taken to be faster than the step. One calculator jumped between all these structures, which is the likely cause of any warning on its trajectory's energy.", "known_errors": ["Against 15 barriers of small molecules on Ru, Rh, Ir and NiAl, derived from measurements (three are those of functionals that match molecular beams, one of them RPBE), the mean absolute error was 0.41 eV (46% of the mean size) in rev-vdW-DF2, 0.50 (55%) in r²SCAN+rVV10, 0.35 (39%) in optB88-vdW and 0.16 (18%) in RPBE. On average rev-vdW-DF2 put the 7 from the gas 0.56 eV (77%) too low, the 5 splittings on the surface 0.29 eV (31%) too low and the 3 recombinations 0.28 eV (22%) too high. In rev-vdW-DF2, 29 differences between them of over 0.2 eV (0.87 on average) were 58% off, and 86% had the right sign. So rev-vdW-DF2 missed our pass mark (0.2 eV and 25%, with differences under 50% off and 85% right in sign). RPBE met it. Trends between faces are barely tested. No measured case had a halogen, a precursor or a large ligand, or was on Mo or a silicide.", "A random 162 steps were searched again on PET-MAD alone, about three times as hard and from another seed. In rev-vdW-DF2 its top was over 0.1 eV lower (about 14% of a typical barrier) in 24, and that much higher in 11. Only 10 of the lower ones were converged saddles that lead to the products, and those were at most 0.5 eV lower.", "As a test of the program alone, VASP made r²SCAN+rVV10 single points on the same structures for 1099 steps of smaller fragments without spin. Its barriers differed from our DFT code's by a mean 0.004 eV (0.6% of their mean size), and by at most 0.03."], "outcome": "The top is a saddle that was converged on DFT's forces, with a negative curvature along its mode. DFT relaxations from its two sides gave the structures before and after it. Those could stop at 0.05 eV/Å, so either may be a shelf and no true minimum.", "top_above_the_reactants_eV": {"rev-vdW-DF2": 0.19, "r²SCAN+rVV10": 0.27, "optB88-vdW": 0.23, "RPBE": 0.23, "range": "0.08 eV, 35% of their mean size (0.08 eV without RPBE)"}, "top_above_the_free_molecule_eV": {"rev-vdW-DF2": -0.92, "r²SCAN+rVV10": -1.08, "optB88-vdW": -0.8, "RPBE": -0.02, "range": "1.06 eV, 150% of their mean size (0.28 eV without RPBE)", "signs": "too near zero to tell"}, "reaction_energy_eV": {"rev-vdW-DF2": -0.28, "r²SCAN+rVV10": -0.18, "optB88-vdW": -0.26, "RPBE": -0.24, "range": "0.10 eV, 42% of their mean size (0.10 eV without RPBE)", "signs": "agree"}, "rates": {"about": "By transition-state theory, at kT/h over the highest in free energy of the top and the two sides, with no tunnelling, diffusion or count of equivalent paths. Where two fragments meet, a constant is per site, and is to be multiplied by both coverages. The adsorbate's atoms vibrate harmonically on a rigid slab, with imaginary modes and those under 50 cm⁻¹ raised to that, which understates the entropy of what is loosely bound.", "°C": [200, 300, 400], "forward": {"rev-vdW-DF2_zero_point_change_to_the_top_eV": -0.11, "rev-vdW-DF2_prefactor_over_the_top_at_300_°C_per_s": "8.2e+12", "log10_rate_constant_per_s": {"rev-vdW-DF2": [12.0, 12.2, 12.3], "r²SCAN+rVV10": [11.2, 11.5, 11.8], "optB88-vdW": [11.6, 11.9, 12.1], "RPBE": [11.6, 11.9, 12.1], "range": [0.8, 0.7, 0.5], "range_without_RPBE": [0.8, 0.7, 0.5]}}, "backward": {"rev-vdW-DF2_zero_point_change_to_the_top_eV": -0.01, "rev-vdW-DF2_prefactor_over_the_top_at_300_°C_per_s": "8.8e+12", "log10_rate_constant_per_s": {"rev-vdW-DF2": [7.9, 8.9, 9.5], "r²SCAN+rVV10": [8.2, 9.1, 9.7], "optB88-vdW": [7.8, 8.7, 9.4], "RPBE": [8.1, 9.0, 9.6], "range": [0.4, 0.4, 0.3], "range_without_RPBE": [0.4, 0.4, 0.3]}}, "from_the_gas": {"about": "Of an ideal gas that is trapped at every collision, and then either leaves or takes this step, on 15 sites a nm².", "collisions_per_site_and_s_at_10_Pa": [15000.0, 13000.0, 12000.0], "log10_chance_per_collision": {"rev-vdW-DF2": [0.0, 0.0, 0.0], "r²SCAN+rVV10": [0.0, 0.0, 0.0], "optB88-vdW": [0.0, 0.0, 0.0], "RPBE": [-3.3, -3.4, -3.4], "range": [3.3, 3.4, 3.4], "range_without_RPBE": [0.0, 0.0, 0.0]}}}, "in_rev-vdW-DF2": {"apart": {"HCHO*": "C to 2 Co; H to 1 Co; O to 2 Co", "HCO*": "C to 2 Co; O to 2 Co", "H*": "H to 3 Co"}, "along_the_path": {"before": {"eV_against_the_top_on_the_structures_mesh": -0.19, "parting_C1–H3_Å": 1.16, "bonded": "C to 2 Co; H to 1 Co; O to 2 Co"}, "top": {"eV_against_the_top_on_the_structures_mesh": 0.0, "parting_C1–H3_Å": 1.54, "bonded": "C to 2 Co; H to 1 Co; O to 2 Co"}, "after": {"eV_against_the_top_on_the_structures_mesh": -0.43, "parting_C1–H3_Å": 2.51, "bonded": "C to 2 Co; H to 3 Co; O to 2 Co"}}, "at_the_top": {"bonds_to_the_slab_Å": {"C1–Co(s)": [1.88, 2.08], "H3–Co(s)": [1.54], "O4–Co(s)": [2.03, 2.08]}, "own_bonds_Å": {"C1–H2": 1.1, "C1–O4": 1.33}, "bader_charge_e": -0.67, "bader_charges_e": {"C1": 0.36, "H2": 0.07, "H3": -0.07, "O4": -1.04}, "work_function_eV": {"clean": 5.21, "with_it": 4.93}, "d_band_centre_of_the_bonded_atoms_when_clean_eV": -1.39, "moment_of_the_cell_μB": {"clean": 106.89, "with_it": 105.8}, "largest_move_of_a_slab_atom_Å": 0.1, "wavenumbers_cm-1": "786i 162 211 267 336 545 609 881 1136 1222 1776 2945", "structure_Å": "C1 0.00 0.00 1.59; H2 -0.62 0.29 2.45; H3 1.00 1.17 1.50; O4 0.60 -1.18 1.70; Co(s) -0.73 -1.26 0.10; Co(s) 0.51 0.96 0.06; Co(s) 1.80 -1.30 0.07"}}, "notes": ["No barrier was sought between the gas and its adsorbed state."], "run_times": ["a search for a fragment's poses with the learned potential PET-MAD (68 atoms): 85 s on 16 vCPUs (AMD EPYC).", "a search for a step's saddles with the learned potential PET-MAD (68 atoms): 799 s on 16 vCPUs (Intel Xeon).", "rev-vdW-DF2 search for a saddle and its ends in our DFT code, with the learned potential PET-MAD choosing the steps (68 atoms): 3,262 s on 16 vCPUs (Intel Xeon).", "rev-vdW-DF2 relaxation of a slab in our DFT code (64 atoms): 82 s on 16 vCPUs (Intel Xeon).", "rev-vdW-DF2 single point on a slab in our DFT code, with a search for lower electronic states, 3 runs (64 to 68 atoms): 138 to 294 s each on 16 vCPUs (AMD EPYC, Intel Xeon).", "r²SCAN+rVV10 single point on a slab in our DFT code, with a search for lower electronic states, 2 runs (64 to 68 atoms): 241 to 319 s each on 16 vCPUs (AMD EPYC).", "optB88-vdW single point on a slab in our DFT code, with a search for lower electronic states, 2 runs (64 to 68 atoms): 176 to 277 s each on 16 vCPUs (AMD EPYC, Intel Xeon).", "RPBE single point on a slab in our DFT code, with a search for lower electronic states, 2 runs (64 to 68 atoms): 124 to 143 s each on 16 vCPUs (AMD EPYC).", "searches for saddles and their ends with a learned potential, and not DFT (68 atoms): 17 s on one shared H100.", "rev-vdW-DF2 force constants of an adsorbate by finite differences in our DFT code (68 atoms): 473 s on 16 vCPUs (AMD EPYC)."]}